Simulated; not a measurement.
{"formula": "U5O12Cl", "space_group": "Pmma", "property": "electric field gradients and quadrupole couplings", "method": {"name": "r²SCAN+U (U = 1 eV on uranium)", "program": "dft", "known_error": "In our tests on 74 crystals, none a known magnet or with a U, 83 quadrupole couplings lay typically 10% from the measured ones, but small ones can be far off, and in four salts with nearly degenerate d orbitals Fe's Mössbauer splittings were mostly 1.6 to 3 times too large."}, "notes": ["The gradients are for atoms at rest. Vzz is the tensor's principal value of largest size. A coupling is the size of eQVzz/h, for the isotope's tabulated quadrupole moment Q (Stone, IAEA, INDC(NDS)-0833, 2021). A site's number counts its element's sites in the structure's order.", "Spin–orbit coupling is left out, which can move the gradients at and beside U. In our tests it moved some heavy elements' by next to nothing, and Bi's in Bi₂Se₃ by over half.", "The gradients are those of the magnetic state, whose order, uneven filling of the orbitals or slight distortion can give a site a gradient or an asymmetry that the structure's symmetry forbids. Where it makes a site's atoms differ, the largest is given. An NQR line leaves out the hyperfine field of that order, which would split it.", "The remaining notes are on the crystal's structure and ground state.", "The ground state's moments on uranium are the spins alone, without the orbital moments that spin–orbit coupling brings. The real moments on uranium, and their order, may be quite different, or they may vanish.", "In our tests on UO₂, CeO₂ and CeF₃, the gap in r²SCAN+U was about 1 to 3 eV too narrow (against the measured gaps in Chen and Kaltsoyannis, J. Phys. Chem. C 126, 11426, 2022; Lukens et al., Chemical Science, 2023; and Itoh et al., Journal of Luminescence, 2009).", "With spin–orbit coupling a gap in r²SCAN+U is usually too narrow, so it needn't be nearer the real one than the gap without.", "r²SCAN+U can choose the wrong magnetic order, or give one to a crystal that really has none."], "caution": "Some of these results are doubtful; see the notes after them.", "values": {"sites": {"U1": {"Vzz_1e21_V_per_m2": null}, "U2": {"Vzz_1e21_V_per_m2": null}, "U3": {"Vzz_1e21_V_per_m2": null}, "O1": {"Vzz_1e21_V_per_m2": -2.58, "asymmetry": 0.04, "isotope": "17O", "quadrupole_coupling_size_MHz": 1.6, "highest_NQR_line_MHz": 0.478}, "O2": {"Vzz_1e21_V_per_m2": 3.33, "asymmetry": 0.28, "isotope": "17O", "quadrupole_coupling_size_MHz": 2.06, "highest_NQR_line_MHz": 0.609}, "O3": {"Vzz_1e21_V_per_m2": -2.43, "asymmetry": 0.96, "isotope": "17O", "quadrupole_coupling_size_MHz": 1.5, "highest_NQR_line_MHz": 0.401}, "O4": {"Vzz_1e21_V_per_m2": -2.7, "asymmetry": 0.29, "isotope": "17O", "quadrupole_coupling_size_MHz": 1.67, "highest_NQR_line_MHz": 0.493}, "O5": {"Vzz_1e21_V_per_m2": -2.62, "asymmetry": 0.7, "isotope": "17O", "quadrupole_coupling_size_MHz": 1.62, "highest_NQR_line_MHz": 0.45}, "O6": {"Vzz_1e21_V_per_m2": 3.21, "asymmetry": 0.34, "isotope": "17O", "quadrupole_coupling_size_MHz": 1.99, "highest_NQR_line_MHz": 0.583}, "O7": {"Vzz_1e21_V_per_m2": 3.22, "asymmetry": 0.45, "isotope": "17O", "quadrupole_coupling_size_MHz": 2.0, "highest_NQR_line_MHz": 0.577}, "Cl": {"Vzz_1e21_V_per_m2": 5.43, "asymmetry": 0.85, "Vzz_axis": "at 20° to its shortest bond (to U)", "isotope": "35Cl", "quadrupole_coupling_size_MHz": 10.7, "highest_NQR_line_MHz": 5.97}}}, "structure": {"cell": {"a": 19.702, "b": 4.14, "c": 7.156}, "sites": [["U", "2e", 0.25, 0, 0.2513], ["U", "4i", 0.0702, 0, 0.3356], ["U", "4i", 0.1458, 0, 0.7922], ["O", "2e", 0.25, 0, 0.8658], ["O", "2f", 0.25, 0.5, 0.2482], ["O", "4i", 0.0485, 0, 0.6278], ["O", "4i", 0.1479, 0, 0.1092], ["O", "4i", 0.1719, 0, 0.4799], ["O", "4j", 0.0701, 0.5, 0.3326], ["O", "4j", 0.1441, 0.5, 0.7912], ["Cl", "2a", 0, 0, 0]], "relaxed_in": "r²SCAN+U (U = 1 eV on uranium)", "starting_structure": "a calculated one from the Materials Project"}, "ground_state": {"method": "r²SCAN+U", "program": "dft", "energy_above_hull_meV_per_atom": 0, "magnetic_order": "antiferromagnetic"}, "notes_on_the_results": {"notes": ["In 10²¹ V/m², Vzz comes out as +43.4 (asymmetry 0.39) at U1, +29.4 (asymmetry 0.47) at U2 and +58.8 (asymmetry 0.38) at U3. That isn't given as a value, since the f shell may be partly filled, and this calculation can't be relied on for which of its orbitals are filled.", "By Löwdin's projections, Cl's p orbital along the axis of Vzz holds 1.70 electrons, and the two across it 1.83 each on average. These counts move charge from anions to cations, so they compare only between sites with like neighbours, and to about 0.03 electron. In our tests an imbalance of under 0.2 electron followed the gradient poorly.", "Where the asymmetry is near 1, Vzz's sign and axis say little.", "The remaining notes are on the crystal's structure and ground state.", "The electrons with a U may settle in several states, and this is the lowest that a search found in this cell.", "The ground state's band edges weren't searched for again with spin–orbit coupling, so its gap with that may be too wide."]}, "run_times": {"this_property": ["r²SCAN+U single point with electric field gradients (72 atoms, 40 k-points, spin-polarised): 30 min on 16 vCPUs (Intel Xeon).", "r²SCAN+U single point (72 atoms, 40 k-points, spin-polarised): 13 min on 16 vCPUs (Intel Xeon).", "Together these used 12 vCPU-hours."]}}